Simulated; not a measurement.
{"formula": "C32H26O2", "space_group": "P-1", "property": "Bader charges", "method": {"name": "r²SCAN+rVV10, with Bader's analysis of the density", "program": "our DFT code", "known_error": "In our tests on over 100 crystals, our DFT code's and VASP's mean charges of an element differed by 0.01 e in the median, and by about 0.3 e at most, in perchlorates, where our DFT code's match a calculation with all the electrons."}, "notes": ["Sites are numbered by element in the order of the structure's list, and are given only where an element's atoms differ by 0.05 e or more.", "A Bader charge is not an oxidation state: in a salt it's usually smaller, and in an alloy it also counts how the atoms share the space.", "Our own script averages the atoms' charges, and gives any maximum of the density on a bond between two like atoms of a non-metal or metalloid to those atoms."], "caution": "The crystal's structure or ground state is in some doubt; see the notes after the results.", "structure": {"cell": {"a": 6.8, "b": 8.611, "c": 10.306, "alpha": 99.64, "beta": 97.93, "gamma": 107.76}, "sites": [["C", "2i", 0.0044, 0.1642, 0.0514], ["C", "2i", 0.0219, 0.3336, 0.1002], ["C", "2i", 0.0777, 0.2481, 0.6036], ["C", "2i", 0.1311, 0.7031, 0.5792], ["C", "2i", 0.1205, 0.2547, 0.7417], ["C", "2i", 0.1695, 0.9443, 0.0486], ["C", "2i", 0.1758, 0.1095, 0.0991], ["C", "2i", 0.1969, 0.4439, 0.1887], ["C", "2i", 0.208, 0.2017, 0.5227], ["C", "2i", 0.2864, 0.2108, 0.7971], ["C", "2i", 0.3378, 0.8831, 0.0975], ["C", "2i", 0.3571, 0.2301, 0.1882], ["C", "2i", 0.3683, 0.3921, 0.2318], ["C", "2i", 0.3751, 0.1584, 0.5806], ["C", "2i", 0.4135, 0.8959, 0.2282], ["C", "2i", 0.4167, 0.1591, 0.7177], ["H", "2i", -0.0049, 0.614, 0.6027], ["H", "2i", 0.0195, 0.2923, 0.8036], ["H", "2i", 0.1048, 0.623, 0.9361], ["H", "2i", 0.1688, 0.8259, 0.6459], ["H", "2i", 0.2071, 0.5721, 0.2247], ["H", "2i", 0.1801, 0.1976, 0.4161], ["H", "2i", 0.2652, 0.6593, 0.5923], ["H", "2i", 0.314, 0.2151, 0.9038], ["H", "2i", 0.3398, 0.95, 0.3025], ["H", "2i", 0.3986, 0.8177, 0.0215], ["H", "2i", 0.4904, 0.1917, 0.2186], ["H", "2i", 0.4775, 0.1236, 0.518], ["H", "2i", 0.5094, 0.4824, 0.2979], ["O", "2i", 0.0935, 0.7123, 0.4418]], "relaxed_in": "r²SCAN+rVV10", "starting_structure": "a measured one from the Crystallography Open Database"}, "values": {"mean_charges_e": {"C": 0.03, "H": 0.05, "O": -1.16}, "charges_of_unlike_sites_e": {"C1": -0.02, "C2": -0.06, "C3": 0.51, "C4": 0.45, "C5": -0.02, "C6": 0.0, "C7": -0.03, "C8": -0.04, "C9": -0.03, "C10": -0.03, "C11": -0.05, "C12": -0.06, "C13": -0.04, "C14": -0.04, "C15": -0.05, "C16": 0.0}, "mean_basin_volumes_Å3": {"C": 10.8, "H": 6.3, "O": 13.9}}, "ground_state": {"method": "r²SCAN+rVV10", "program": "our DFT code", "energy_above_hull_meV_per_atom": 188, "magnetic_order": "none"}, "notes_on_the_results": {"notes": ["The basins leave out 3% of the cell, where the density is under 0.001 electrons per bohr³.", "The remaining notes are on the crystal's structure and ground state.", "Its volume ends 7% smaller than in the measured structure from which it began. The calculation leaves out thermal and zero-point expansion.", "In our tests on crystals of molecules, so narrow a gap in r²SCAN+rVV10 was typically 25 to 40% narrower than HSE06's, which may itself be too narrow."]}, "run_times": {"this_property": ["Our DFT code, r²SCAN+rVV10 single point with Bader charges (60 atoms, 72 k-points): 27 s on 16 vCPUs (AMD EPYC)."]}}